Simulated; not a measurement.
{"formula": "YScAl2", "space_group": "P4/mmm", "property": "relaxed structure and formation energy", "method": {"name": "r²SCAN", "program": "dft", "known_error": "On alloys and other crystals with few anions or none in our tests, it missed measured formation enthalpies by 0.05 eV per atom and volumes by 1.5% on average. Its competing phases and elements may have used any of our builds. Put on one zero, their energies agreed within 0.13 meV per atom in nine of ten, but about one magnetic run in fifty ended in another state."}, "notes": ["A learned potential took the relaxation's first steps, and DFT finished it. No distortion of lower symmetry was looked for, except any that an order of spins or orbitals brings, so the crystal may be unstable against one.", "The hull is built from a list of measured and predicted phases of these elements, in the same method. Most of those were relaxed by a learned potential and then loosely by DFT, which in a few left the potential's cell as it was.", "In our tests the cohesive energies of 22 transition metals missed by 0.4 eV per atom on average, and a compound carries its elements' errors in proportion.", "The states at the Fermi level are averaged over about 0.1 eV.", "The formation energy is relative to hcp Y (ferromagnetic in r²SCAN, unlike the real metal; the moments lower that metal by about 40 meV per Y atom), hcp Sc (ferromagnetic in r²SCAN, unlike the real metal; the moments lower that metal by about 40 meV per Sc atom) and fcc Al.", "Our list of phases has no other structure of this formula, so none was compared."], "values": {"formation_energy_eV_per_atom": -0.45, "energy_above_hull_meV_per_atom": 35, "cohesive_energy_eV_per_atom": 4.28, "band_gap_eV": 0.0, "states_at_fermi_level_per_eV_per_atom": 0.39, "unenhanced_sommerfeld_coefficient_mJ_per_K2_per_mol_of_atoms": 0.91, "density_g_per_cm3": 3.67, "volume_Å3_per_atom": 21.23, "magnetic_order": "none", "dimensions_of_bonding": 3, "is_polar": false, "nearest_neighbours_Å": {"Sc–Al": 2.93, "Y–Al": 3.12}, "neighbours": {"Y": "8 Al at 3.12 Å, 2 Sc at 3.47 Å and 4 Y at 3.50 Å", "Sc": "8 Al at 2.93 Å, 2 Y at 3.47 Å and 4 Sc at 3.50 Å", "Al": "4 Sc at 2.93 Å, 4 Y at 3.12 Å and 1 Al at 3.13 Å"}, "lowest_mixture_of_other_formulas": [{"formula": "Y2ScAl3", "space_group": "P6_3/mmc", "share_of_atoms": 0.75, "formation_energy_eV_per_atom": -0.486, "structure_is_from": "our own calculations"}, {"formula": "ScAl", "space_group": "Pbam", "share_of_atoms": 0.25, "formation_energy_eV_per_atom": -0.479, "structure_is_from": "OQMD"}], "energy_above_that_mixture_meV_per_atom": 35}, "structure": {"cell": {"a": 3.496, "c": 6.95}, "sites": [["Y", "1a", 0, 0, 0], ["Sc", "1b", 0, 0, 0.5], ["Al", "2h", 0.5, 0.5, 0.2749]], "relaxed_in": "r²SCAN", "before_relaxation": {"source": "a calculated one from the Alexandria database", "space_group": "P4/mmm", "cell": {"a": 3.496, "c": 6.968}, "sites": [["Y", "1a", 0, 0, 0], ["Sc", "1b", 0, 0, 0.5], ["Al", "2h", 0.5, 0.5, 0.2737]]}}, "notes_on_the_results": {"notes": ["The relaxed crystal is itself among the listed phases, one from Alexandria.", "No lower state came from starting with parallel or opposed spins."]}, "run_times": {"relaxation_and_ground_state": ["The learned potential PET-MAD, first guess at the structure, which DFT may not use (4 atoms): 20 s on 4 vCPUs (AMD EPYC).", "r²SCAN single point, 12 runs: from 3 s (4 atoms, 384 k-points, light settings) to 12 s (8 atoms, 250 k-points, spin-polarised, light settings) on 4 vCPUs (AMD EPYC), summing to 79 s.", "r²SCAN relaxation (4 atoms, 432 k-points, 4 steps): 6 s on 4 vCPUs (AMD EPYC).", "r²SCAN relaxation (4 atoms, 2,560 k-points, 4 steps): 9 s on 16 vCPUs (AMD EPYC).", "r²SCAN single point with band energies (4 atoms, 512 k-points, bands at 242 k-points): 9 s on 4 vCPUs (AMD EPYC).", "Together these used 10 vCPU-minutes."]}}